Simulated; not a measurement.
{"formula": "HfB2", "space_group": "P6/mmm", "property": "dilute substitutional solute", "of": {"solute": "Fe"}, "method": {"name": "r²SCAN supercell, relaxed in a fixed cell and corrected for its strain", "program": "dft", "known_error": "In pure non-magnetic metals, plain r²SCAN missed 22 measured heats of solution by 0.13 eV on average and up to 0.5, 32 changes of volume by 0.6 Å³ and up to 3.8, with transition metals' the worst, and 18 bindings with a vacancy by 0.07 eV and up to 0.2, and all three heats at saturation were 0.3 to 0.7 eV too high; no compound was checked."}, "notes": ["One atom of Fe took the place of one of Hf or B in a supercell of 81 atoms that repeats every 9.4 Å, and the atoms were relaxed in the fixed cell. Each of two unlike sites was calculated.", "The values leave out spin–orbit coupling."], "caution": "Some of these results are doubtful; see the notes after them.", "values": {"replaces": "Hf", "heat_of_solution_from_its_element_eV": 0.6, "chemical_potential_of_the_replaced_atom_for_that_heat_from_its_element_eV": -3.21, "heat_of_solution_at_saturation_eV": 1.14, "change_of_volume_Å3_per_solute_atom": -3.4, "solute_moment_μB": 3.3}, "structure": {"cell": {"a": 3.136, "c": 3.479}, "sites": [["Hf", "1a", 0, 0, 0], ["B", "2d", "1/3", "2/3", 0.5]], "relaxed_in": "r²SCAN", "starting_structure": "a measured one from the Crystallography Open Database"}, "ground_state": {"method": "r²SCAN", "program": "dft", "energy_above_hull_meV_per_atom": 0, "magnetic_order": "none"}, "notes_on_the_results": {"notes": ["Its heat of solution on Hf is 0.60 eV, counted from ferromagnetic bcc Fe (space group Im-3m). That is for the growth of the host that favours the solute most, with a chemical potential, counted from the element at 0 K, of −3.21 eV for Hf, in equilibrium with elemental B. The heat would be 2.97 eV on B, in the growth that favours each. So those differences needn't be site preferences. The Fe prefers the site of Hf to that of B by 3.97 eV where the host is grown poorest in Hf, and the site of B to that of Hf by 0.85 eV where it is poorest in B. At saturation the heat on Hf is 1.14 eV, with chemical potentials, counted from the elements at 0 K, of −0.53 eV for Fe and −3.21 eV for Hf, in equilibrium with elemental B and solid FeB from the Materials Project. The higher the heat at saturation, the less dissolves. r²SCAN puts the magnetic metal Fe too low in energy beside many of its compounds, so a heat that is counted from it may be some tenths of an eV too high, above all where the solute loses its moment.", "With the Fe on Hf, relaxing moves the nearest atoms: 12 B by 0.02 Å inwards. The Fe stays on the site, and as nearest neighbours has 12 B at 2.50 Å. By the cell's stress and the host's bulk modulus, each atom of Fe would shrink the crystal by 3.4 Å³, or 34% of a mean atom's volume. The Fe has a moment of 3.27 μB. A real solute's may fluctuate or be screened, which this calculation can't show, and its size and heat depend on it. The cell has a net moment of 4.14 μB, along the solute's.", "On B the Fe would change the volume by +11.0 Å³, has a moment of 1.52 μB, and has 3 B at 1.91 to 2.00 Å.", "No site between the atoms was calculated. Each cell was relaxed again after the Fe had been pushed 0.3 Å off its place, so that no symmetry could hold it. That lowered the cell's energy by 0.02 eV for the lone Fe on B, and the results above are for that form. A lower form may still have been missed. Zero-point motion and the entropy of vibrations are left out."]}, "run_times": {"this_property": ["Choice of a supercell: 2 s on 16 vCPUs (Intel Xeon).", "r²SCAN single point (3 atoms, 18×18×18 k-mesh): 6 s on 4 vCPUs (Intel Xeon 6975P-C).", "r²SCAN single point, 2 runs (3 atoms, 18×18×18 k-mesh): 10 s each on 4 vCPUs (AMD EPYC).", "r²SCAN single point, 5 runs (81 atoms, spin-polarised): from 30 s (3×3×3 k-mesh) to 4.2 min (6×6×6 k-mesh) on 16 vCPUs (AMD EPYC), summing to 10 min.", "r²SCAN single point (81 atoms, 6×6×6 k-mesh, spin-polarised): 9.6 min on 32 vCPUs (AMD EPYC).", "r²SCAN relaxation in a fixed cell, 9 runs (81 atoms, 3×3×3 k-mesh): from 20 s (4 steps) to 4.6 min (spin-polarised, 6 steps) on 16 vCPUs, summing to 14 min.", "Together these used 12 vCPU-hours.", "Its runs, timed or not, include those on the perfect crystal, but not any shared ones behind its elements' energies and its competing phases."]}}